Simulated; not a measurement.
{"formula": "Bi2FeGaO6", "space_group": "P2_1/c", "property": "orbital make-up of the electronic states", "method": {"name": "r²SCAN+U (U = 2.5 eV on Fe), with Löwdin's projections of the states", "program": "our DFT code", "known_error": "In our tests on eleven compounds of Cr to Ni, VASP's U, which acts on other orbitals than our DFT code's, gave the d states 1 to 9 points more of the valence edge, in one made the lowest empty state another band's, and moved the d states' centre up by up to 0.4 eV and the anion's p down by up to 0.6 in the five where those were compared, while another choice of orbitals often changes a share by 10 to 60% of itself."}, "notes": ["Our DFT code projects the states on free atoms' orbitals, made orthogonal by Löwdin's method, and our own script averages over energy, so counts and shares are approximate.", "A shell's centre is the mean energy of the middle 80% of its filled states, over all its element's atoms, and its marks are the means around their 10% and 90% points. Its count includes its share of the bonds, so a formally empty shell has one too.", "What a shell has below the lowest energy that is counted, as in the 2s bands of N, O and F, is left out, so its count can be short.", "Energies are from the valence-band top, and states are counted down to −12 eV, or −17 for Bi 6s and Ga 4s. A shell may have gaps between its marks, so its centre is a mean and needn't be a level. Weight in a distant band can pull a mark far out, and the centre too.", "The U lowers the filled states of the shell that it acts on and raises the empty ones, so these figures depend on its size.", "The shares of the highest filled and the lowest empty state are means over any states that are degenerate with them. Those within 0.3 eV can differ, since a flatter band nearby can outweigh that state.", "The rest of the states lies in shells that aren't named, such as most elements' outer s, or in no orbital, as between the atoms. Most metals' empty p shells aren't projected on, so their neighbours' counts and shares take in part of that weight.", "These states are calculated without spin–orbit coupling, which would split Bi 6p.", "The remaining notes are on the crystal's structure and ground state.", "In our tests on oxides, the gap in r²SCAN with a U missed measured ones by 0.5 eV on average, and was about as often too wide as too narrow.", "With spin–orbit coupling a gap in r²SCAN+U is usually too narrow, so it needn't be nearer the real one than the gap without.", "r²SCAN+U can choose the wrong magnetic order, or give one to a crystal that really has none."], "caution": "The crystal's structure or ground state is in some doubt; see the notes after the results.", "values": {"filled_shells": {"Bi 6s": {"electrons_per_atom": 1.8, "centre_eV": -8.45, "lower_mark_eV": -10.1, "upper_mark_eV": -0.7}, "Bi 6p": {"electrons_per_atom": 1.3, "centre_eV": -4.01, "lower_mark_eV": -5.7, "upper_mark_eV": -2.2}, "Fe 3d": {"electrons_per_atom": 5.7, "centre_eV": -6.06, "lower_mark_eV": -7.3, "upper_mark_eV": -2.1}, "Ga 4s": {"electrons_per_atom": 0.5, "centre_eV": -6.51, "lower_mark_eV": -7.6, "upper_mark_eV": -3.9}, "Ga 4p": {"electrons_per_atom": 0.7, "centre_eV": -4.68, "lower_mark_eV": -8.2, "upper_mark_eV": -2.1}, "O 2p": {"electrons_per_atom": 5.0, "centre_eV": -2.92, "lower_mark_eV": -6.0, "upper_mark_eV": -0.9}}, "shares_within_0.3_eV_of_the_valence_band_top_percent": {"O 2p": 79, "Bi 6s": 15, "Fe 3d": 3, "Bi 6p": 1, "the rest": 2}, "shares_within_0.3_eV_of_the_conduction_band_bottom_percent": {"Fe 3d": 87, "O 2p": 8, "Bi 6p": 2, "the rest": 1}, "shares_of_the_highest_filled_state_percent": {"O 2p": 80, "Bi 6s": 15, "Fe 3d": 3, "the rest": 2}, "shares_of_the_lowest_empty_state_percent": {"Fe 3d": 82, "Bi 6p": 8, "O 2p": 6, "Ga 4p": 1, "the rest": 2}}, "structure": {"cell": {"a": 5.424, "b": 5.626, "c": 9.482, "beta": 124.83}, "sites": [["Bi", "4e", 0.2418, 0.0481, 0.7495], ["Fe", "2a", 0, 0, 0], ["Ga", "2d", 0.5, 0, 0.5], ["O", "4e", 0.1551, 0.1979, 0.4562], ["O", "4e", 0.2612, 0.7032, 0.4554], ["O", "4e", 0.3451, 0.0259, 0.2526]], "relaxed_in": "r²SCAN+U (U = 2.5 eV on Fe)", "starting_structure": "a calculated one from the Alexandria database"}, "ground_state": {"method": "r²SCAN+U", "program": "our DFT code", "energy_above_hull_meV_per_atom": 57, "magnetic_order": "antiferromagnetic"}, "notes_on_the_results": {"notes": ["The remaining notes are on the crystal's structure and ground state.", "Another structure of this formula, one from the Materials Project in space group P1, lies 35 meV per atom below the crystal.", "The ground state's band edges weren't searched for again with spin–orbit coupling, so its gap with that may be too wide."]}, "run_times": {"this_property": ["Our DFT code, r²SCAN+U single point with density of states (40 atoms, 4×4×4 k-mesh, 7×7×7 k-mesh for the density of states, spin-polarised): 3.9 min on 16 vCPUs (AMD EPYC)."]}}